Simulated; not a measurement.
{"formula": "Sc2Mg2Cu2AuZn", "space_group": "P-4m2", "property": "plasma frequency and Fermi velocity", "method": {"name": "r²SCAN", "program": "The DFT code and BoltzTraP2 26.3.1", "known_error": "In our tests on 28 metals, its plasma frequencies missed the measured ones by 13% in the median and were mostly too high, most of all in the magnets Fe and FeSn, at 1.7 and 2.6 times the measured."}, "notes": ["BoltzTraP2 interpolated the bands from 904 irreducible k-points. The sums over the Fermi surface are at 300 K, without spin–orbit coupling. The plasma frequency is Drude's, unscreened. All electrons are taken to have one mean free path λ, which isn't calculated. Correlations that make electrons heavier are left out."], "structure": {"cell": {"a": 4.575, "c": 6.485}, "sites": [["Sc", "2g", 0, 0.5, 0.2514], ["Mg", "2g", 0, 0.5, 0.7481], ["Cu", "1a", 0, 0, 0], ["Cu", "1c", 0.5, 0.5, 0.5], ["Au", "1b", 0.5, 0.5, 0], ["Zn", "1d", 0, 0, 0.5]], "relaxed_in": "r²SCAN", "starting_structure": "a calculated one from the Open Quantum Materials Database"}, "values": {"plasma_frequency_eV": 5.14, "rms_fermi_velocity_1e5_m_per_s": 5.6, "resistivity_times_mean_free_path_1e-16_ohm_m2": 11.2, "lowest_plasma_frequency_eV": 5.06, "highest_plasma_frequency_eV": 5.18, "resistivity_times_mean_free_path_along_best_axis_1e-16_ohm_m2": 10.9, "resistivity_times_mean_free_path_along_worst_axis_1e-16_ohm_m2": 11.7}, "ground_state": {"method": "r²SCAN", "program": "dft", "energy_above_hull_meV_per_atom": 37, "magnetic_order": "none"}, "notes_on_the_results": {"notes": ["The plasma frequency is 5.18 eV in the ab plane and 5.06 along c, with a root mean square of 5.14. On their own k-mesh, these sums have 0.55 states per eV and atom at the Fermi level.", "The resistivity times λ is 10.9 × 10⁻¹⁶ Ω m² in the ab plane and 11.7 along c, with a harmonic mean of 11.2."]}, "run_times": {"this_property": ["r²SCAN single point with band energies, 2 runs (8 atoms, 360 k-points): 25 s (bands at 60 k-points) and 36 s (bands at 144 k-points) on 4 vCPUs (AMD EPYC).", "r²SCAN single point with band energies, 5 runs (8 atoms, 360 k-points): from 13 s (bands at 356 k-points) to 21 s (bands at 320 k-points) on 16 vCPUs (AMD EPYC), summing to 89 s.", "BoltzTraP2, band interpolation and Boltzmann transport, 4 runs (8 atoms, 6 bands): from 5 s (60 irreducible k-points) to 13 s (904 irreducible k-points) on 4 vCPUs (AMD EPYC), summing to 33 s.", "Together these used 30 vCPU-minutes."]}}